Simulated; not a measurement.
{"formula": "Sc2RuZn", "space_group": "P4/mmm", "property": "Mössbauer parameters", "of": {"nucleus": "99Ru"}, "method": {"name": "r²SCAN", "program": "dft", "known_error": "In our tests its isomer shifts missed 11 measured ones by 0.06 mm/s on average, of a range of 1.9."}, "notes": ["The parameters are for atoms at rest. Velocities are for the γ ray of 89.4 keV. The coupling is eQVzz, for the excited level's tabulated quadrupole moment Q of +231 mb (Stone, IAEA, INDC(NDS)-0833, 2021).", "The isomer shift is against Ru metal, from the density at the nucleus by a straight line that is fitted to the measured shifts of 11 sites. Four of those are complex ions, which we calculated in salts of our own choice. We haven't compared this nucleus's calculated couplings with measured ones."], "caution": "The crystal's structure or ground state is in some doubt; see the notes after the results.", "values": {"sites": {"Ru": {"isomer_shift_mm_per_s": -0.03, "quadrupole_coupling_mm_per_s": 0.46, "Vzz_1e21_V_per_m2": 5.89, "asymmetry": 0, "Vzz_axis": "along c"}}}, "structure": {"cell": {"a": 3.268, "c": 6.545}, "sites": [["Sc", "2g", 0, 0, 0.2321], ["Ru", "1c", 0.5, 0.5, 0], ["Zn", "1d", 0.5, 0.5, 0.5]], "relaxed_in": "r²SCAN", "starting_structure": "a calculated one from the Open Quantum Materials Database"}, "ground_state": {"method": "r²SCAN", "program": "dft", "energy_above_hull_meV_per_atom": 0, "magnetic_order": "none"}, "notes_on_the_results": {"notes": ["By Löwdin's projections, Ru's d orbitals hold 7.60 electrons, and dxy + dx²−y² − (dxz + dyz)/2 − dz² is −0.05, with z along the axis of Vzz. These counts move charge from anions to cations, so they compare only between sites with like neighbours, and to about 0.03 electron. A positive imbalance makes Vzz more positive, but uneven p orbitals, which aren't counted, often outweigh it.", "The remaining notes are on the crystal's structure and ground state.", "Learned potentials relaxed some other structures of this formula and put them higher, and DFT didn't calculate them, so one may still be lower."]}, "run_times": {"this_property": ["r²SCAN single point with electric field gradients (4 atoms, 13,824 k-points): 17 s on 16 vCPUs (AMD EPYC).", "r²SCAN single point with electric field gradients (4 atoms, 5,776 k-points): 34 s on 4 vCPUs (AMD EPYC).", "r²SCAN single point (4 atoms, 2,800 k-points): 18 s on 4 vCPUs (AMD EPYC).", "Together these used 8.0 vCPU-minutes."]}}